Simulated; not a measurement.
{"formula": "Ta5Ga3B", "space_group": "P6_3/mcm", "property": "Bader charges", "method": {"name": "r²SCAN, with Bader's analysis of the density", "program": "our DFT code", "known_error": "In our tests on over 100 crystals, our DFT code's and VASP's mean charges of an element differed by 0.01 e in the median, and by about 0.3 e at most, in perchlorates, where our DFT code's match a calculation with all the electrons."}, "notes": ["Sites are numbered by element in the order of the structure's list, and are given only where an element's atoms differ by 0.05 e or more.", "A Bader charge is not an oxidation state: in a salt it's usually smaller, and in an alloy it also counts how the atoms share the space.", "Our own script averages the atoms' charges, and gives any maximum of the density on a bond between two like atoms of a non-metal or metalloid to those atoms.", "Electrons between the atoms, as in an electride, count as an atom's unless the density has a maximum there.", "The values leave out spin–orbit coupling."], "structure": {"cell": {"a": 7.733, "c": 5.308}, "sites": [["Ta", "4d", "1/3", "2/3", 0], ["Ta", "6g", 0.2431, 0, 0.25], ["Ga", "6g", 0.5982, 0, 0.25], ["B", "2b", 0, 0, 0]], "relaxed_in": "r²SCAN", "starting_structure": "a calculated one from the Materials Project"}, "values": {"mean_charges_e": {"Ta": 0.92, "Ga": -1.01, "B": -1.56}, "charges_of_unlike_sites_e": {"Ta1": 0.63, "Ta2": 1.12}, "mean_basin_volumes_Å3": {"Ta": 15.1, "Ga": 16.8, "B": 11.6}}, "ground_state": {"method": "r²SCAN", "program": "our DFT code", "energy_above_hull_meV_per_atom": 0, "magnetic_order": "none"}, "run_times": {"this_property": ["Our DFT code, r²SCAN single point with Bader charges (18 atoms, 490 k-points): 32 s on 16 vCPUs (Intel Xeon)."]}}